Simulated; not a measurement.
{"formula": "Ba2CaO3", "space_group": "P-3m1", "property": "infrared spectrum", "method": {"name": "r²SCAN, from the harmonic vibrations at Γ and the Born charges", "program": "dft", "known_error": "In our tests of r²SCAN on 200 measured infrared and Raman lines of 41 crystals, half of the frequencies were within 1.6% and nine in ten within 7%, soft ones worst, but no intensity was compared with a measurement."}, "notes": ["By symmetry, the optical modes are 2A1g + 2Eg, seen in Raman spectra alone; and 3A2u + 3Eu, seen in infrared spectra alone.", "Only a few kinds of bond are examined in naming a mode's motion, so it may also stretch others.", "The lines are at their harmonic, transverse frequencies. Stability away from Γ wasn't calculated. Intensities are areas, averaged over directions and for a mole of the formula as it's written. A relative one has the largest as 100, and is null where symmetry forbids the line. Brackets give the direction of the field that is absorbed. Only the main shares of the kinetic energy are given.", "The remaining notes are on the crystal's structure and ground state.", "The gap in r²SCAN is typically 20 to 30% too narrow, by our tests."], "values": {"infrared_active_lines": 6, "strongest_line_cm-1": 145, "its_intensity_km_per_mol": 2817, "total_intensity_km_per_mol": 4493, "highest_polar_longitudinal_frequency_cm-1": 464, "lines": [{"frequency_cm-1": 60, "symmetry": "Eg", "relative_intensity": null, "raman_active": true, "kinetic_energy": "Ba 99%"}, {"frequency_cm-1": 95, "symmetry": "Eu (⊥ c)", "relative_intensity": 3, "raman_active": false, "kinetic_energy": "Ca 69%, Ba 20%"}, {"frequency_cm-1": 145, "symmetry": "Eu (⊥ c)", "relative_intensity": 100, "raman_active": false, "kinetic_energy": "O 78%, Ca 18%", "motion": "stretches Ca–O"}, {"frequency_cm-1": 146, "symmetry": "A2u (∥ c)", "relative_intensity": 47, "raman_active": false, "kinetic_energy": "O 83%, Ba 16%"}, {"frequency_cm-1": 149, "symmetry": "A1g", "relative_intensity": null, "raman_active": true, "kinetic_energy": "Ba 96%"}, {"frequency_cm-1": 212, "symmetry": "Eu (⊥ c)", "relative_intensity": 2, "raman_active": false, "kinetic_energy": "O 98%"}, {"frequency_cm-1": 225, "symmetry": "Eg", "relative_intensity": null, "raman_active": true, "kinetic_energy": "O 99%", "motion": "stretches Ca–O"}, {"frequency_cm-1": 241, "symmetry": "A2u (∥ c)", "relative_intensity": 9, "raman_active": false, "kinetic_energy": "Ca 77%, O 17%"}, {"frequency_cm-1": 421, "symmetry": "A1g", "relative_intensity": null, "raman_active": true, "kinetic_energy": "O 96%", "motion": "stretches Ca–O"}, {"frequency_cm-1": 445, "symmetry": "A2u (∥ c)", "relative_intensity": 0, "raman_active": false, "kinetic_energy": "O 87%"}]}, "structure": {"cell": {"a": 3.728, "c": 9.281}, "sites": [["Ba", "2d", "1/3", "2/3", 0.3205], ["Ca", "1a", 0, 0, 0], ["O", "1b", 0, 0, 0.5], ["O", "2d", "1/3", "2/3", 0.8585]], "relaxed_in": "r²SCAN", "starting_structure": "a calculated one from the Open Quantum Materials Database"}, "ground_state": {"method": "r²SCAN", "program": "dft", "energy_above_hull_meV_per_atom": 89, "magnetic_order": "none"}, "notes_on_the_results": {"notes": ["The Born charges, as means over directions and each element's atoms, are 2.73 for Ba, 2.39 for Ca and −2.62 for O."]}, "run_times": {"this_property": ["r²SCAN DFPT Γ-point phonons, permittivity and Born charges with their ground state (6 atoms, 144 k-points, further k-points of its own for the field's response): 29 s on 4 vCPUs (Intel Xeon 6975P-C)."]}}